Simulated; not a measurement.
{"formula": "YFe2AlC", "space_group": "Cmcm", "property": "magnetic ground state among collinear orders", "method": {"name": "r²SCAN", "program": "dft", "known_error": "On metals of V to Ni other than oxides and halides in our tests, it told rightly whether a magnet has a net moment or is an antiferromagnet in 82 of 96, made strong magnets' net moments 14% too large on average, and gave moments to 13 of 22 that have no magnetic order. Its competing phases and elements may have used any of our builds. Put on one zero, their energies agreed within 0.13 meV per atom in nine of ten, but about one magnetic run in fifty ended in another state."}, "notes": ["The moments are spins alone, and a site's is that within a sphere whose radius is about 0.4 of its atom's shortest bond.", "r²SCAN puts the magnetic metals Cr, Fe and Co too low in energy beside many of their compounds, so one that has been made can seem unstable, most of all where that element is among its competing phases.", "Plain r²SCAN's moments in the antiferromagnetic metals that we tested were about right where the measured ones are large, but 1 to 2 μB too high where those are about 2 μB or less. Plain r²SCAN also gives moments, small or large, to many metals that have no magnetic order."], "caution": "Some of these results are doubtful; see the notes after them.", "structure": {"cell": {"a": 3.602, "b": 10.886, "c": 7.322}, "sites": [["Y", "4c", 0, 0.462, 0.25], ["Fe", "8f", 0, 0.1639, 0.0508], ["Al", "4c", 0, 0.7355, 0.25], ["C", "4a", 0, 0, 0]], "relaxed_in": "r²SCAN", "starting_structure": "a calculated one from the Alexandria database"}, "values": {"magnetic_order": "antiferromagnetic", "kind_of_order_is_decided_in_this_method": true, "net_moment_μB_per_formula_unit": 0.0, "site_moments_μB": {"Fe": [1.96, -1.96], "Al": [0.1, -0.1]}, "list_of_orders": [{"order": "the ground state's order (spins opposed in none of the Fe–Fe pairs at 2.70 Å, none at 2.92 Å, none at 3.60 Å and all at 3.64 Å)", "energy_meV_per_magnetic_atom": -153}, {"order": "spins opposed in all of the Fe–Fe pairs at 2.70 Å, none at 2.92 Å, none at 3.60 Å and all at 3.64 Å", "energy_meV_per_magnetic_atom": -3.7}, {"order": "parallel spins", "energy_meV_per_magnetic_atom": 0}, {"order": "spins opposed in none of the Fe–Fe pairs at 2.70 Å, all at 2.92 Å, none at 3.60 Å and none at 3.64 Å", "energy_meV_per_magnetic_atom": 6.3}]}, "ground_state": {"method": "r²SCAN", "program": "dft", "energy_above_hull_meV_per_atom": 97}, "notes_on_the_results": {"notes": ["By their coarse meshes of k-points, the list's energies can be several meV off.", "Spins are parallel out to 3.60 Å, and opposed in all of the Fe–Fe pairs at 3.64 Å and in none at 4.41 Å. The spins form (010) layers 1.9 to 3.6 Å apart, two up and two down.", "This is the lowest state found from 30 collinear starts. The list's distances and energies, per Fe, are from rougher runs with fewer k-points, on one structure close to the final one. With the two compared states relaxed and with the full k-points, this state lies 141 meV per Fe below parallel spins. The list leaves out further states, from +26 up."]}}